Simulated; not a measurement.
{"formula": "Li3VCl6", "space_group": "C2", "property": "band gap", "method": {"name": "HSE06, without phonons or spin–orbit coupling", "program": "dft", "known_error": "In our tests on 44 magnetic insulators of 3d metals, HSE06 missed the measured gap, mostly an edge of absorption, by 0.7 eV on average, and was usually too wide."}, "notes": ["The least direct gap is taken within one spin.", "Excitations within a partly filled d shell can absorb light far below this gap.", "Coordinates of k are in the reciprocal axes of the conventional cell.", "The remaining notes are on the crystal's structure and ground state.", "r²SCAN+U can choose the wrong magnetic order, or give one to a crystal that really has none."], "caution": "The crystal's structure or ground state is in some doubt; see the notes after the results.", "values": {"band_gap_eV": 2.92, "gap_type": "indirect", "valence_top_at": "zone-boundary point k = (0, 1, 0)", "conduction_bottom_at": "Γ", "least_direct_gap_eV": 2.99, "least_direct_gap_at": "zone-boundary point k = (0, 1, 0)", "sizes_of_the_largest_moments_within_atomic_spheres_μB": {"V": 1.76}}, "structure": {"cell": {"a": 6.303, "b": 10.743, "c": 6.293, "beta": 109.5}, "sites": [["Li", "2a", 0, 0, 0], ["Li", "2a", 0, 0.3346, 0], ["Li", "2b", 0, 0.5097, 0.5], ["V", "2a", 0, 0.6697, 0], ["Cl", "4c", 0.2266, 0.5117, 0.2375], ["Cl", "4c", 0.2366, 0.8299, 0.226], ["Cl", "4c", 0.2391, 0.6649, 0.7723]], "relaxed_in": "r²SCAN+U (U = 1 eV on V)", "starting_structure": "a calculated one, made by putting other elements into a structure from the Materials Project or the Crystallography Open Database and relaxing it with the learned potential PET-OMat"}, "ground_state": {"method": "r²SCAN+U", "program": "dft", "energy_above_hull_meV_per_atom": 7, "band_gap_eV": 1.47, "magnetic_order": "ferromagnetic", "kind_of_order_is_decided_in_this_method": false}, "notes_on_the_results": {"notes": ["Both edges belong to the majority spin.", "The remaining notes are on the crystal's structure and ground state.", "The magnetic order is undecided, since the lowest states are too close to rank with confidence.", "The gap depends on the order: in r²SCAN+U and on the same k-points, another state, with opposed spins and no net moment, has a gap that is 0.18 eV wider."]}, "run_times": {"this_property": ["HSE06 single point with band energies (10 atoms, 36 k-points, bands at 3 k-points, spin-polarised): 60 s on 16 vCPUs (Intel Xeon)."]}}